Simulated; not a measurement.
{"formula": "K3(S2O7)(HSO4)", "space_group": "P2_1/c", "property": "Bader charges", "method": {"name": "r²SCAN, with Bader's analysis of the density", "program": "our DFT code", "known_error": "In our tests on over 100 crystals, our DFT code's and VASP's mean charges of an element differed by 0.01 e in the median, and by about 0.3 e at most, in perchlorates, where our DFT code's match a calculation with all the electrons."}, "notes": ["Sites are numbered by element in the order of the structure's list, and are given only where an element's atoms differ by 0.05 e or more.", "A Bader charge is not an oxidation state: in a salt it's usually smaller, and in an alloy it also counts how the atoms share the space.", "Our own script averages the atoms' charges, and gives any maximum of the density on a bond between two like atoms of a non-metal or metalloid to those atoms.", "The remaining notes are on the crystal's structure and ground state.", "The gap in r²SCAN is typically 20 to 30% too narrow, by our tests."], "structure": {"cell": {"a": 13.286, "b": 8.186, "c": 9.677, "beta": 96.89}, "sites": [["K", "4e", 0.0608, 0.0782, 0.2684], ["K", "4e", 0.3124, 0.1149, 0.6486], ["K", "4e", 0.3305, 0.6401, 0.7904], ["H", "4e", 0.5052, 0.5896, 0.4006], ["S", "4e", 0.1019, 0.7288, 0.0111], ["S", "4e", 0.2087, 0.0289, 0.947], ["S", "4e", 0.4883, 0.2507, 0.4193], ["O", "4e", 0.0012, 0.6798, 0.9516], ["O", "4e", 0.1089, 0.5933, 0.4318], ["O", "4e", 0.1119, 0.7331, 0.6585], ["O", "4e", 0.1708, 0.1579, 0.8527], ["O", "4e", 0.1827, 0.6264, 0.971], ["O", "4e", 0.2242, 0.075, 0.093], ["O", "4e", 0.2909, 0.5643, 0.4011], ["O", "4e", 0.3922, 0.1699, 0.3759], ["O", "4e", 0.4234, 0.6482, 0.0884], ["O", "4e", 0.4863, 0.2097, 0.0791], ["O", "4e", 0.497, 0.0918, 0.8487]], "relaxed_in": "r²SCAN", "starting_structure": "a measured one from the Crystallography Open Database"}, "values": {"mean_charges_e": {"K": 0.91, "H": 0.68, "S": 4.0, "O": -1.4}, "charges_of_unlike_sites_e": {"S1": 3.96, "S2": 3.98, "S3": 4.05, "O1": -1.41, "O2": -1.29, "O3": -1.41, "O4": -1.41, "O5": -1.41, "O6": -1.42, "O7": -1.41, "O8": -1.43, "O9": -1.43, "O10": -1.34, "O11": -1.42}, "mean_basin_volumes_Å3": {"K": 19.8, "H": 1.3, "S": 3.8, "O": 17.0}}, "ground_state": {"method": "r²SCAN", "program": "our DFT code", "energy_above_hull_meV_per_atom": 1, "magnetic_order": "none"}, "run_times": {"this_property": ["Our DFT code, r²SCAN single point with Bader charges (72 atoms, 36 k-points): 51 s on 16 vCPUs (AMD EPYC)."]}}